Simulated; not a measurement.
{"formula": "Mg5NiPt4", "space_group": "P4/mmm", "property": "Bader charges", "method": {"name": "r²SCAN, with Bader's analysis of the density", "program": "our DFT code", "known_error": "In our tests on over 100 crystals, our DFT code's and VASP's mean charges of an element differed by 0.01 e in the median, and by about 0.3 e at most, in perchlorates, where our DFT code's match a calculation with all the electrons."}, "notes": ["A Bader charge is not an oxidation state: in a salt it's usually smaller, and in an alloy it also counts how the atoms share the space.", "Our own script averages the atoms' charges, and gives any maximum of the density on a bond between two like atoms of a non-metal or metalloid to those atoms.", "Electrons between the atoms, as in an electride, count as an atom's unless the density has a maximum there.", "The values leave out spin–orbit coupling."], "values": {"mean_charges_e": {"Mg": 1.61, "Ni": -1.45, "Pt": -1.65}, "mean_basin_volumes_Å3": {"Mg": 5.1, "Ni": 21.9, "Pt": 25.8}}, "structure": {"cell": {"a": 2.982, "c": 16.989}, "sites": [["Mg", "1a", 0, 0, 0], ["Mg", "2g", 0, 0, 0.2044], ["Mg", "2g", 0, 0, 0.4068], ["Ni", "1d", 0.5, 0.5, 0.5], ["Pt", "2h", 0.5, 0.5, 0.1025], ["Pt", "2h", 0.5, 0.5, 0.3071]], "relaxed_in": "r²SCAN", "starting_structure": "a calculated one from the Alexandria database"}, "ground_state": {"method": "r²SCAN", "program": "our DFT code", "energy_above_hull_meV_per_atom": 33, "magnetic_order": "none"}, "run_times": {"this_property": ["Our DFT code, r²SCAN single point with Bader charges (10 atoms, 576 k-points): 26 s on 4 vCPUs (AMD EPYC)."]}}